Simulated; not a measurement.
{"formula": "CaAl2SiN4", "space_group": "Pmn2_1", "property": "spontaneous polarisation and its reversal", "method": {"name": "r²SCAN, by the Berry phase along a path from a relaxed non-polar structure, at 0 K", "program": "The DFT code, with our own scripts for that structure, the path, the branch and the barrier", "known_error": "No measurement tests this route's polarisation, but those of 22 ferroelectric phases were typically 28% from the measured ones in our tests."}, "notes": ["The polarisation by this route is the change from the reference, a non-polar structure halfway to the reversed crystal, on the one branch that the Berry phase follows over 7 points of a path from there to the crystal, which are interpolated and not relaxed. It is the charge that this route carries, and one that moves other atoms, or turns whole molecules, can give another size or the opposite sign.", "The reference was relaxed with its symmetry held, and is given with its own axes, origin and order of sites.", "The shifts of the crystal's sites run from the reference to the crystal, and are measured from the mean of the N atoms.", "The reference is the top of the path. Another route could be easier.", "The ideal field comes from the path's steepest slope of the energy against the polarisation, with the whole crystal turning over at once. Real crystals switch at far lower fields, by moving the walls between domains, if they don't break down first.", "Of four far references that were found, DFT was given only the two that a learned potential, PET-OMat, chose after relaxing each itself. No value here is the potential's.", "References were sought only in the crystal's primitive cell. An antipolar order that needs a larger cell wasn't tried, and could lie far lower, even below the crystal.", "The remaining notes are on the crystal's structure and ground state.", "The gap in r²SCAN is typically 20 to 30% too narrow, by our tests."], "caution": "Some of these results are doubtful; see the notes after them.", "values": {"spontaneous_polarisation_μC_per_cm2": null, "switching_barrier_upper_bound_meV_per_atom": 291, "polar_well_depth_upper_bound_meV_per_atom": 291, "ideal_switching_field_upper_bound_MV_per_cm": 55.0, "polarisation_by_this_route_μC_per_cm2": 124, "its_components_along_the_axes_μC_per_cm2": {"c": -124}, "quanta_between_branches_μC_per_cm2": {"c": 44.7}, "shifts_along_the_polarisation_Å": {"Ca": 0.5, "Al": 0.61, "Si": 0.62, "N1": 0.37, "N2": -0.19, "N3": -0.09}, "reference_band_gap_eV": 2.35, "reference_energy_above_the_crystal_meV_per_atom": 291, "reference_structure": {"space_group": "Pmmn", "origin_choice": 2, "cell": {"a": 4.546, "b": 7.096, "c": 5.49}, "sites": [["Ca", "2a", 0.25, 0.25, 0.1832], ["Al", "4e", 0.25, 0.0012, 0.6717], ["Si", "2b", 0.25, 0.75, 0.1854], ["N", "2a", 0.25, 0.25, 0.7721], ["N", "2b", 0.25, 0.75, 0.8616], ["N", "4e", 0.25, 0.5407, 0.3378]]}}, "structure": {"cell": {"a": 6.695, "b": 5.359, "c": 5.097}, "sites": [["Ca", "2a", 0, 0.17, 0], ["Al", "4b", 0.2487, 0.3364, 0.4801], ["Si", "2a", 0, 0.8059, 0.4777], ["N", "2a", 0, 0.1369, 0.5259], ["N", "2a", 0, 0.7546, 0.1369], ["N", "4b", 0.2034, 0.656, 0.6167]], "relaxed_in": "r²SCAN", "starting_structure": "a calculated one from the Alexandria database"}, "ground_state": {"method": "r²SCAN", "program": "dft", "energy_above_hull_meV_per_atom": 91, "magnetic_order": "none"}, "notes_on_the_results": {"notes": ["The polarisation is given as this route's and not as the crystal's, since the route breaks covalent bonds of N and Si, and so doesn't show that a field could reverse the crystal.", "The path has a gap at every point that was calculated.", "Another reference, in space group I4/mmm, lies 560 meV per atom above the crystal. Its unrelaxed path's barrier is 560 meV per atom. It gives the same polarisation.", "The search went on to far references, which take a large shear, or a shift of over 1.2 Å for some atom or 0.56 Å as a root mean square. Their paths' values are printed only for comparison, since a real crystal may well not switch by so long a route.", "A far one, in space group Pmna, lies 748 meV per atom above the crystal. Its unrelaxed path's barrier is 748 meV per atom, and it carries 10.1 μC/cm².", "A far one, in space group P2_1/c, lies 536 meV per atom above the crystal. Its unrelaxed path's barrier is 1432 meV per atom, and it carries 144 μC/cm²."]}, "run_times": {"this_property": ["r²SCAN relaxation, 5 runs (16 atoms): from 9 s (75 k-points, 3 steps) to 22 s (54 k-points, 10 steps) on 4 vCPUs (AMD EPYC), summing to 70 s.", "r²SCAN relaxation, 3 runs (16 atoms): from 5 s (120 k-points, 2 steps) to 11 s (54 k-points, 13 steps) on 16 vCPUs (AMD EPYC), summing to 21 s.", "r²SCAN single point, 4 runs: from 7 s (8 atoms, 600 k-points) to 19 s (16 atoms, 240 k-points) on 4 vCPUs (AMD EPYC), summing to 53 s.", "r²SCAN single point (16 atoms, 200 k-points): 7 s on 16 vCPUs (AMD EPYC).", "r²SCAN single point with band energies, 3 runs (16 atoms): from 7 s (72 k-points, bands at 93 k-points) to 9 s (54 k-points, bands at 105 k-points) on 16 vCPUs (AMD EPYC), summing to 23 s.", "r²SCAN single point with band energies, 5 runs: from 5 s (8 atoms, 5×5×5 k-mesh, bands at 6 k-points) to 12 s (16 atoms, 54 k-points, bands at 22 k-points) on 4 vCPUs (AMD EPYC), summing to 44 s.", "r²SCAN single point with Berry-phase polarisation, 15 runs (16 atoms): from 13 s (144 k-points) to 23 s (240 k-points) on 4 vCPUs (AMD EPYC), summing to 4.9 min.", "r²SCAN single point with Berry-phase polarisation, 21 runs (16 atoms): from 9 s (210 k-points) to 15 s (448 k-points) on 16 vCPUs (AMD EPYC), summing to 4.0 min.", "The learned potential PET-OMat, screening of polarisation-switching paths (16 atoms, 4 paths): 19 s on 4 vCPUs (AMD EPYC).", "Together these used 1.8 vCPU-hours."]}}